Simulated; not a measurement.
{"defect": "a vacancy of Ge", "place": "8.0 Å into the Ge from interface 1, the (001) interface of Ge under Si", "stack": "Ge on Si(001)", "series": ["the vacancy at site 66 in a stack of Si₀.₇₅Ge₀.₂₅ on Si(001), and in stacks of the same bonding, by the alloy's share of Ge"], "model": "The clean cell has 240 atoms and is 12.2 × 12.2 Å in the plane. It repeats 17 Å of Ge and 16 Å of Si, with no vacuum. The cell is a coherent (001) superlattice of 17 Å of Ge and 16 Å of Si, with Si's r²SCAN lattice constant in the plane (a = 5.444 Å). The Ge is compressed by 4.1%. It was built from the ideal lattices, and r²SCAN relaxed its atoms and its period.", "method": "Plane-wave PAW DFT in our DFT code, with waves that fade out about a cutoff of 510 eV and end at 561, the one k-point (¼, ¼, ¼) and 0.01 eV of Gaussian smearing. The meta-GGA r²SCAN and the screened hybrid HSE06 each relaxed all the atoms, at a fixed lattice. The learned potential PET-MAD, which knows no charge, relaxed 62 starts near this site and proposed 18 forms. Rough neutral single points, and then the relaxed states' orbitals, suggested which charges could be stable with the Fermi level between about -0.2 and 1.1 eV on HSE06's scale below. No charge past ±4 was tried, nor past ±2 in a cell that differs from the clean one only by an O atom or an added H. r²SCAN relaxed the likeliest forms, and some that were built by rule, with the charge 0, −1, −2, −3 or −4. In each charge that it held, it also relaxed any new form among the lowest two that another learned potential found from those forms and 32 or more distortions. That search had two rounds, whose starts and forms are counted together, repeats included. The second had more and other distortions, and handed up to twice as many forms to r²SCAN. HSE06 relaxed the lowest of them and further starts, with the charge 0, −1 or −2. Each charge's lowest state was then solved again, in every functional, with a free spin and a search for lower electronic states. A charge counts only if it stays at the defect. Its periodic images are removed by this study's own solution of Komsa and Pasquarello's model, with a Gaussian charge and a fitted dipole between layers of calculated permittivity, lined up at the far atoms. As a check, HSE06 relaxed each state again in a cell of twice the area, without that search. A layer's band edges are calculated apart, in the same functional on a k-mesh, and lined up by the potential at its inner atoms. They are the bulk material's, and lack a thin layer's confinement, though a monolayer's are those of the lone sheet. A crystal's have r²SCAN's shift from spin–orbit coupling, which nothing else has, and a glass's lie in the tails of its bands. No energy has vibrations or temperature.", "known_errors": "Against 10 measured levels of dangling bonds at Si and SiC under SiO₂, HSE06 was 0.58 eV off on average (28% of the gap). That failed our check, as it did no better between like cases than predicting no change. On Si its +1/0 levels were on average 0.31 eV too low (28%), and its 0/−1 levels 0.13 eV too high (12%). On SiC those of a C adatom over a second-layer C, which may not be the measured centre, were 2.01 eV too high (62%). Against 46 measured levels of main-group defects in bulk crystals, placed in the middle of such stacks' channels, HSE06 gave a value for 43, and was 0.13 eV off on average (7% of the gap). That missed our marks, but beat predicting no change between like cases. Against 24 measured levels of transition metals placed likewise, HSE06 was 0.18 eV off on average (13% of the gap). That passed our check. Against 7 measured valence offsets of heterojunctions, HSE06 was 0.12 eV off on average (23% of their size). That missed our marks, but beat predicting no change between like cases. HSE06's isotropic hyperfine couplings were a median of 22% from 9 measured ones. That missed our marks, but beat predicting no change between like cases. This stack's HSE06 barrier for holes from Ge into Si, as a mean over its interfaces, is 0.19 eV (24%) over the median of 2 laboratories' measurements. A 4×4 k-mesh moved r²SCAN's formation energies of seven defects by up to 0.03 eV (about 1%) in a stack on Si that is 12 Å wide, and a Si vacancy's by 0.18 eV (about 5%) in one of 11 Å. The search for forms had one round unless the method says two, and it can miss a lower one, above all in a glass. After one round, a harder search put some charge over 0.1 eV lower in r²SCAN in 18 of 70 random defects, by 0.55 eV on average (19% of those formation energies) and up to 1.3. After two, a third round did so in 8 of 50 others, by 0.47 eV on average (23% of those formation energies) and up to 1.0. A state with fewer than two unpaired electrons had our DFT code's light search for lower electronic states, and its standard one lowered none of 180 such states. In 139 defects, VASP's r²SCAN levels on the same structures differed by 0.02 eV on average (0.8% of the first layer's HSE06 gap).", "notes": ["In HSE06 the conduction band of Si reaches into the gap of Ge, to 0.16 eV, so a level or a Fermi level over that lies in that band."], "conventions": "Edges, levels and orbitals count from each functional's own valence edge of Ge, where that layer comes nearest to the defect. A formation energy has the Fermi level there, and exchanges atoms with Ge. A solid element has its r²SCAN structure, a dense k-mesh, and no spin unless it's Cr, Mn, Fe, Co or Ni. Atoms keep their numbers in the clean stack. The near atoms' places count from the defect's centre, with z across the layers. Each is at its periodic image nearest that, so a bond may cross the cell's edge. An IAO charge is an atom's charge in our DFT code's intrinsic atomic orbitals. A distortion includes any shift of whole layers against each other, which so small a cell can exaggerate.", "the_site_in_the_clean_stack_in_HSE06": {"atoms": [{"atom": "Ge66", "bonds_angstrom": ["Ge 2.417", "Ge 2.417", "Ge 2.417", "Ge 2.418"], "bond_angles_degrees": [105.5, 105.6, 111.5, 111.5, 111.5, 111.5], "iao_charge": 0.0}], "distances_between_its_neighbours_angstrom": [3.85, 3.85, 3.99, 4.0, 4.0, 4.0]}, "band_edges_eV": {"HSE06": {"Ge": {"valence": 0.0, "conduction": 0.45}, "Si": {"valence": -0.96, "conduction": 0.16}}, "HISS": {"Ge": {"valence": 0.0, "conduction": 0.66}, "Si": {"valence": -1.03, "conduction": 0.38}}, "TASK": {"Ge": {"valence": 0.0, "conduction": 0.56}, "Si": {"valence": -0.94, "conduction": 0.07}}, "r²SCAN": {"Ge": {"valence": 0.0, "conduction": 0.18}, "Si": {"valence": -0.9, "conduction": -0.15}}, "G₀W₀ from HSE06, in the bulk crystal, on HSE06's scale, with no like correction to the defect's levels": {"known_error": "G₀W₀'s edges aren't shown to be better than the hybrids'.", "Ge": {"valence": -0.54, "conduction": 0.08}, "Si": {"valence": -1.51, "conduction": -0.11}}}, "lowest held charges as the Fermi level rises through the gap of Ge": {"HSE06": ["0", "−1", "−2"], "HISS": ["0", "−1", "−2"], "TASK": ["−1", "−2"], "r²SCAN": ["−1", "−2"]}, "charge_transition_levels": [{"charges": "0/−1", "eV": {"HSE06": 0.08, "HISS": 0.22, "TASK": -0.02, "r²SCAN": -0.12}, "against Ge": {"in the gap": ["HSE06", "HISS"], "under the valence edge": ["TASK", "r²SCAN"]}, "in_HSE06": {"both_charges_can_be_the_lowest": true, "mass_weighted_distortion_angstrom_root_u": 3.0, "from the edges of Ge, eV": {"over_valence": 0.08, "under_conduction": 0.37}, "from the edges of Si, eV": {"over_valence": 1.04, "under_conduction": 0.09}, "at the fixed atoms of charge 0": {"vertical_level_eV": 0.18, "relaxation_energy_eV": 0.11}, "at the fixed atoms of charge −1": {"vertical_level_eV": -0.02, "relaxation_energy_eV": 0.1}, "eV in a cell of twice the area": 0.13}}, {"charges": "−1/−2", "eV": {"HSE06": 0.27, "HISS": 0.49, "TASK": 0.24, "r²SCAN": 0.06}, "against Ge": {"in the gap": ["HSE06", "HISS", "TASK", "r²SCAN"]}, "in_HSE06": {"both_charges_can_be_the_lowest": true, "mass_weighted_distortion_angstrom_root_u": 3.3, "from the edges of Ge, eV": {"over_valence": 0.27, "under_conduction": 0.17}, "from the edges of Si, eV": {"over_valence": 1.24, "under_conduction": -0.11}, "at the fixed atoms of charge −2": {"vertical_level_eV": 0.15, "relaxation_energy_eV": 0.12}, "eV in a cell of twice the area": 0.32}}], "U = E(q+1) + E(q−1) − 2E(q), in eV, by q": {"−1": {"HSE06": 0.2, "HISS": 0.27, "TASK": 0.26, "r²SCAN": 0.18}}, "charge_states": [{"charge": "0", "formation_energy_eV": {"HSE06": 1.68, "HISS": 2.45, "r²SCAN": 1.58}, "in_HSE06": {"net_spin_moment_mu_B": 0, "atoms": [{"atom": "Ge56", "bonds_angstrom": {"Ge46": 2.442, "Ge41": 2.447, "Ge61": 2.561}, "bond_angles_degrees": [99.4, 100.5, 100.6], "iao_charge": -0.03, "iao_charge_in_the_clean_stack": 0.0}, {"atom": "Ge54", "bonds_angstrom": {"Ge47": 2.442, "Ge43": 2.447, "Ge64": 2.561}, "bond_angles_degrees": [99.4, 100.4, 100.6], "iao_charge": -0.03, "iao_charge_in_the_clean_stack": 0.0}, {"atom": "Ge77", "bonds_angstrom": {"Ge81": 2.445, "Ge87": 2.447, "Ge62": 2.564, "Ge73": 2.803}, "bond_angles_degrees": [99.3, 100.4, 101.0, 101.5, 101.6, 146.0], "iao_charge": -0.02, "iao_charge_in_the_clean_stack": 0.0}, {"atom": "Ge73", "bonds_angstrom": {"Ge83": 2.445, "Ge86": 2.447, "Ge63": 2.564, "Ge77": 2.803}, "bond_angles_degrees": [99.3, 100.4, 100.9, 101.5, 101.7, 145.9], "iao_charge": -0.02, "iao_charge_in_the_clean_stack": 0.0}], "distances_across_the_defect_angstrom": {"Ge77–Ge73": 2.8, "Ge56–Ge54": 2.82, "Ge54–Ge77": 3.53, "Ge56–Ge73": 3.53, "Ge56–Ge77": 3.53, "Ge54–Ge73": 3.53}, "new_bonds_angstrom": {"Ge73–Ge77": 2.8}, "largest_move_of_a_host_atom_angstrom": {"within 5 Å": 0.52, "beyond": 0.2}, "localised_orbitals": [{"eV": 0.2, "spin": "both", "filling": 0.0, "share_on_the_near_atoms": 0.52, "largest_shares": {"Ge73": 0.12, "Ge77": 0.12, "Ge63": 0.06, "Ge62": 0.06}}, {"eV": 0.24, "spin": "both", "filling": 0.0, "share_on_the_near_atoms": 0.5, "largest_shares": {"Ge56": 0.12, "Ge54": 0.12, "Ge61": 0.06, "Ge64": 0.06}}], "included_correction_for_periodic_images_eV": 0.0, "near_atoms_angstrom": {"Ge54": [1.33, 0.46, -1.45], "Ge56": [-1.33, -0.46, -1.45], "Ge77": [-0.45, 1.33, 1.46], "Ge73": [0.45, -1.33, 1.47], "Ge62": [-1.16, 3.33, 0.03], "Ge63": [1.16, -3.33, 0.03], "Ge64": [3.34, 1.17, -0.03], "Ge61": [-3.34, -1.17, -0.03], "Ge43": [2.4, -1.17, -2.94], "Ge41": [-2.4, 1.17, -2.94], "Ge47": [1.19, 2.39, -2.94], "Ge46": [-1.19, -2.39, -2.94], "Ge81": [-2.39, 1.18, 2.94], "Ge83": [2.39, -1.18, 2.94], "Ge87": [1.18, 2.4, 2.94], "Ge86": [-1.18, -2.4, 2.94], "Ge57": [0.57, 4.21, -1.45]}}, "change of HSE06's formation energy in a cell of twice the area, eV": -0.01}, {"charge": "−1", "formation_energy_eV": {"HSE06": 1.76, "HISS": 2.68, "r²SCAN": 1.46}, "in_HSE06": {"net_spin_moment_mu_B": 1, "atoms": [{"atom": "Ge56", "bonds_angstrom": {"Ge46": 2.449, "Ge41": 2.452, "Ge61": 2.561, "Ge54": 2.786}, "bond_angles_degrees": [99.5, 99.8, 100.5, 101.5, 101.7, 146.5], "iao_charge": 0.0, "iao_charge_in_the_clean_stack": 0.0}, {"atom": "Ge54", "bonds_angstrom": {"Ge47": 2.449, "Ge43": 2.452, "Ge64": 2.561, "Ge56": 2.786}, "bond_angles_degrees": [99.5, 99.8, 100.5, 101.5, 101.7, 146.5], "iao_charge": 0.0, "iao_charge_in_the_clean_stack": 0.0}, {"atom": "Ge77", "bonds_angstrom": {"Ge81": 2.454, "Ge87": 2.457, "Ge62": 2.526}, "bond_angles_degrees": [96.9, 99.0, 100.3], "iao_charge": -0.09, "iao_charge_in_the_clean_stack": 0.0}, {"atom": "Ge73", "bonds_angstrom": {"Ge83": 2.454, "Ge86": 2.457, "Ge63": 2.527}, "bond_angles_degrees": [97.0, 99.0, 100.3], "iao_charge": -0.09, "iao_charge_in_the_clean_stack": 0.0}], "distances_across_the_defect_angstrom": {"Ge56–Ge54": 2.79, "Ge77–Ge73": 2.92, "Ge56–Ge77": 3.43, "Ge54–Ge73": 3.43, "Ge56–Ge73": 3.44, "Ge54–Ge77": 3.44}, "new_bonds_angstrom": {"Ge54–Ge56": 2.79}, "largest_move_of_a_host_atom_angstrom": {"within 5 Å": 0.53, "beyond": 0.2}, "hirshfeld_spins": {"Ge73": 0.15, "Ge77": 0.15, "Ge62": 0.07, "Ge63": 0.07}, "hyperfine_couplings_MHz": [{"atom": "Ge77", "isotope": "Ge-73", "isotropic": -217.5, "principal_values": [-228.3, -213.4, -211.0]}, {"atom": "Ge73", "isotope": "Ge-73", "isotropic": -217.5, "principal_values": [-228.2, -213.3, -210.9]}, {"atom": "Ge62", "isotope": "Ge-73", "isotropic": -48.8, "principal_values": [-56.2, -45.5, -44.7]}, {"atom": "Ge63", "isotope": "Ge-73", "isotropic": -48.8, "principal_values": [-56.2, -45.5, -44.7]}], "localised_orbitals": [{"eV": -0.03, "spin": "up", "filling": 1.0, "share_on_the_near_atoms": 0.5, "largest_shares": {"Ge73": 0.12, "Ge77": 0.12, "Ge62": 0.06, "Ge63": 0.06}}, {"eV": 0.42, "spin": "down", "filling": 0.0, "share_on_the_near_atoms": 0.52, "largest_shares": {"Ge77": 0.1, "Ge73": 0.1, "Ge63": 0.05, "Ge62": 0.05}}, {"eV": 0.43, "spin": "up", "filling": 0.0, "share_on_the_near_atoms": 0.42, "largest_shares": {"Ge54": 0.1, "Ge56": 0.1, "Ge64": 0.05, "Ge61": 0.05}}, {"eV": 0.44, "spin": "down", "filling": 0.0, "share_on_the_near_atoms": 0.42, "largest_shares": {"Ge54": 0.08, "Ge56": 0.08, "Ge64": 0.04, "Ge61": 0.04}}], "included_correction_for_periodic_images_eV": 0.02, "near_atoms_angstrom": {"Ge77": [-0.47, 1.38, 1.35], "Ge56": [-1.32, -0.45, -1.42], "Ge73": [0.47, -1.38, 1.35], "Ge54": [1.32, 0.45, -1.43], "Ge64": [3.34, 1.14, -0.01], "Ge61": [-3.34, -1.14, -0.01], "Ge62": [-1.2, 3.42, 0.06], "Ge63": [1.2, -3.43, 0.06], "Ge87": [1.13, 2.4, 2.92], "Ge86": [-1.13, -2.4, 2.92], "Ge46": [-1.18, -2.39, -2.91], "Ge47": [1.18, 2.39, -2.91], "Ge81": [-2.36, 1.23, 2.91], "Ge83": [2.36, -1.23, 2.91], "Ge41": [-2.39, 1.18, -2.91], "Ge43": [2.39, -1.18, -2.91], "Ge57": [0.55, 4.22, -1.45]}}, "change of HSE06's formation energy in a cell of twice the area, eV": 0.04}, {"charge": "−2", "formation_energy_eV": {"HSE06": 2.03, "HISS": 3.17, "r²SCAN": 1.52}, "in_HSE06": {"net_spin_moment_mu_B": 0, "atoms": [{"atom": "Ge56", "bonds_angstrom": {"Ge41": 2.459, "Ge46": 2.461, "Ge61": 2.558, "Ge54": 2.751}, "bond_angles_degrees": [99.0, 99.3, 99.9, 100.9, 102.4, 147.3], "iao_charge": 0.02, "iao_charge_in_the_clean_stack": 0.0}, {"atom": "Ge54", "bonds_angstrom": {"Ge43": 2.459, "Ge47": 2.461, "Ge64": 2.558, "Ge56": 2.751}, "bond_angles_degrees": [99.0, 99.3, 99.9, 100.9, 102.4, 147.3], "iao_charge": 0.02, "iao_charge_in_the_clean_stack": 0.0}, {"atom": "Ge77", "bonds_angstrom": {"Ge81": 2.468, "Ge87": 2.478, "Ge62": 2.49}, "bond_angles_degrees": [92.4, 97.9, 99.2], "iao_charge": -0.16, "iao_charge_in_the_clean_stack": 0.0}, {"atom": "Ge73", "bonds_angstrom": {"Ge83": 2.469, "Ge86": 2.478, "Ge63": 2.49}, "bond_angles_degrees": [92.3, 97.9, 99.2], "iao_charge": -0.16, "iao_charge_in_the_clean_stack": 0.0}], "distances_across_the_defect_angstrom": {"Ge56–Ge54": 2.75, "Ge77–Ge73": 3.01, "Ge54–Ge73": 3.29, "Ge56–Ge77": 3.29, "Ge56–Ge73": 3.32, "Ge54–Ge77": 3.32}, "new_bonds_angstrom": {"Ge54–Ge56": 2.75}, "largest_move_of_a_host_atom_angstrom": {"within 5 Å": 0.56, "beyond": 0.2}, "localised_orbitals": [{"eV": 0.16, "spin": "both", "filling": 1.0, "share_on_the_near_atoms": 0.51, "largest_shares": {"Ge73": 0.11, "Ge77": 0.11, "Ge63": 0.06, "Ge62": 0.06}}], "included_correction_for_periodic_images_eV": 0.1, "near_atoms_angstrom": {"Ge73": [0.5, -1.42, 1.22], "Ge77": [-0.5, 1.42, 1.22], "Ge54": [1.31, 0.42, -1.38], "Ge56": [-1.31, -0.42, -1.38], "Ge64": [3.35, 1.11, 0.01], "Ge61": [-3.35, -1.11, 0.01], "Ge62": [-1.23, 3.52, 0.09], "Ge63": [1.23, -3.52, 0.1], "Ge87": [1.07, 2.39, 2.88], "Ge86": [-1.07, -2.39, 2.88], "Ge47": [1.17, 2.37, -2.88], "Ge46": [-1.17, -2.37, -2.88], "Ge83": [2.32, -1.28, 2.88], "Ge81": [-2.32, 1.27, 2.88], "Ge41": [-2.39, 1.19, -2.88], "Ge43": [2.39, -1.19, -2.88], "Ge57": [0.53, 4.22, -1.44]}}, "change of HSE06's formation energy in a cell of twice the area, eV": 0.08}], "charges_tried_and_not_held": {"r²SCAN": {"−3": "an electron lay in the stack's own empty states, wholly or in part", "−4": "an electron lay in the stack's own empty states, wholly or in part"}}, "agreement_of_the_functionals": {"formation_energies_of_one_sign": "3 of 3"}, "run_times": ["r²SCAN relaxation in our DFT code, 13 runs (239 to 240 atoms): 79 to 472 s each on 16 vCPUs (AMD EPYC, AMD EPYC 9755, Intel Xeon, Intel Xeon 6975P-C).", "search of the defect's forms with the learned potential PET-MAD, 2 runs (239 atoms): 207 to 209 s each on 16 vCPUs (AMD EPYC).", "r²SCAN single point with a search for lower states in our DFT code, 4 runs (239 to 240 atoms): 116 to 2,509 s each on 32 vCPUs (AMD EPYC, Intel Xeon).", "r²SCAN rough single points on the proposed forms in our DFT code, 6 runs (239 atoms): 58 to 288 s each on 16 vCPUs (AMD EPYC, AMD EPYC 9755, Intel Xeon).", "r²SCAN relaxation in our DFT code, 11 runs (239 atoms): 154 to 421 s each on 32 vCPUs (AMD EPYC, AMD EPYC 9755, Intel Xeon).", "relaxations with a learned potential, and not DFT, 6 runs (239 atoms): 3 to 7 s each on one shared H100.", "HSE06 relaxation in our DFT code (240 atoms): 18 s on one H200.", "HSE06 single point with a search for lower states in our DFT code (240 atoms): 51 s on one H200.", "HSE06 relaxation in our DFT code, 7 runs (239 to 480 atoms): 18 to 135 s each on one H100.", "HSE06 single point with a search for lower states in our DFT code, 6 runs (239 atoms): 51 to 65 s each on one H100.", "HISS single point with a search for lower states in our DFT code, 3 runs (239 atoms): 64 to 70 s each on one H100.", "HISS single point with a search for lower states in our DFT code (240 atoms): 83 s on one H200.", "TASK single point with a search for lower states in our DFT code, 3 runs (239 atoms): 14 to 17 s each on one H100.", "TASK single point with a search for lower states in our DFT code (240 atoms): 118 s on 32 vCPUs (AMD EPYC)."]}